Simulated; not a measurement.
{"formula": "C20H22N2O10", "space_group": "P-1", "property": "spin–orbit splittings at the band edges", "method": {"name": "r²SCAN with spin–orbit coupling", "program": "dft", "known_error": "In our tests on 11 semiconductors with no atom heavier than tellurium, r²SCAN's split-off energies were typically 5% under the measured ones (in Carrier and Wei, arXiv:cond-mat/0403409), while its gaps are usually too narrow, and its spin splittings have had only one test against measurement (Sakano et al., arXiv:1205.3005)."}, "notes": ["The bands, and so the gap, were made self-consistent with spin–orbit coupling, with no atom moved.", "The crystal has an inversion, which with time reversal keeps every level twofold, so no band's spins are split.", "Coordinates of k are in the reciprocal axes of the conventional cell.", "The remaining notes are on the crystal's structure and ground state.", "In a crystal of molecules, the gap in r²SCAN+rVV10 was typically 35 to 45% narrower than by G₀W₀ in our tests."], "caution": "The crystal's structure or ground state is in some doubt; see the notes after the results.", "values": {"r²SCAN_gap_without_the_coupling_eV": 2.16, "r²SCAN_gap_with_the_coupling_eV": 2.16, "valence_top_at": "near k = (0.17, 0.08, −0.42)", "conduction_bottom_at": "zone-boundary point k = (0.5, 0, 0)", "valence_spin_splitting_meV": 0, "valence_spin_splitting_coefficient_α_eV_Å": 0, "conduction_spin_splitting_meV": 0, "conduction_spin_splitting_coefficient_α_eV_Å": 0}, "structure": {"cell": {"a": 5.97, "b": 8.72, "c": 9.649, "alpha": 68.91, "beta": 79.18, "gamma": 84.53}, "sites": [["C", "2i", -0.0063, 0.3824, 0.3129], ["C", "2i", 0.0553, 0.3777, 0.5762], ["C", "2i", 0.0862, 0.5592, 0.5554], ["C", "2i", 0.0752, 0.9625, 0.0467], ["C", "2i", 0.2633, 0.8549, 1.0156], ["C", "2i", 0.2945, 0.8032, 0.8912], ["C", "2i", 0.2755, 0.2908, 0.5421], ["C", "2i", 0.3858, 0.2905, 0.9189], ["C", "2i", 0.4865, 0.7113, 0.8646], ["C", "2i", 0.4254, 0.8026, 0.1126], ["H", "2i", 0.0423, 0.6924, 0.3158], ["H", "2i", 0.0623, 0.9823, 0.1529], ["H", "2i", 0.1733, 0.8331, 0.814], ["H", "2i", 0.1776, 0.8815, 0.4931], ["H", "2i", 0.2007, 0.058, 0.3732], ["H", "2i", 0.2635, 0.5943, 0.5132], ["H", "2i", 0.2517, 0.3337, 0.8511], ["H", "2i", 0.2111, 0.3969, 0.0752], ["H", "2i", 0.5238, 0.6712, 0.7683], ["H", "2i", 0.4042, 0.8382, 0.2109], ["H", "2i", 0.4625, 0.0976, 0.6136], ["O", "2i", 0.0063, 0.2277, 0.3458], ["O", "2i", 0.0379, 0.4853, 0.1817], ["O", "2i", 0.2727, 0.948, 0.3989], ["O", "2i", 0.3025, 0.1414, 0.64], ["O", "2i", 0.4199, 0.3556, 0.433], ["N", "2i", 0.3582, 0.3318, 0.0424]], "relaxed_in": "r²SCAN+rVV10", "starting_structure": "a measured one from the Crystallography Open Database"}, "ground_state": {"method": "r²SCAN+rVV10", "program": "dft", "energy_above_hull_meV_per_atom": 184, "magnetic_order": "none"}, "notes_on_the_results": {"notes": ["Without the coupling, neither edge is a threefold level that lies clear of the other bands, so no split-off energy is given.", "The remaining notes are on the crystal's structure and ground state.", "The crystal's relaxation moved far from the starting structure.", "Its volume ends 9% smaller and its cell's b ends 7% shorter than in the measured structure from which it began. The calculation leaves out thermal and zero-point expansion."]}, "run_times": {"this_property": ["r²SCAN single point, 2 runs (54 atoms): 11 s (24 k-points) and 18 s (96 k-points) on 16 vCPUs (AMD EPYC).", "r²SCAN single point with band energies, 3 runs (54 atoms, 24 k-points): from 9 s (bands at 15 k-points) to 21 s (bands at 85 k-points) on 16 vCPUs (AMD EPYC), summing to 45 s.", "r²SCAN+SOC single point with band energies (54 atoms, 24 k-points, with a search for the band edges over many further k-points): 26 s on 16 vCPUs (AMD EPYC).", "Together these used 27 vCPU-minutes."]}}